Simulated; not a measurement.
{"series": "N on P's site in different crystals", "what_changes": "the host, in order of its band gap", "about": "These values are gathered from the members' own records, and the series may have further members that aren't given here. A pair of members is compared in the methods that have both. The methods disagree on it if two put it in opposite orders, each by more than any stated margin, and it's otherwise too close to tell if one is within that margin. Signs are counted likewise. A percentage is null where the mean size is within the margin. Agreement between methods doesn't show that they're right.", "quantities": [{"quantity": "the acceptor level, at which it turns negative, in eV above the valence-band top", "methods_and_checks": ["Each member is one guest atom in a supercell at one k-point, corrected for the cell's size, and usually by a larger cell in r²SCAN, which in narrow gaps has four. With VASP its structures were searched for in PBEsol and relaxed in r²SCAN, with rVV10 where that is named. The hybrids HSE06 and DD-RSH-CAM, in our DFT code, start mainly from those and from each other's, and r²SCAN's levels are set against HSE06's band edges, so the three aren't independent. Spin–orbit coupling is left out. Where an element has several sites, members may be on different ones. A value that isn't settled is left out, and the members' own records have further doubts. On 104 measured levels r²SCAN was 14% of the gap off on average, which passed our mark. It missed on 3d metals on a site and in Ge. On 105 measured levels HSE06 was 13% of the gap off on average, which passed our mark. It missed on 3d metals on a site, on interstitials and in Ge. On 98 measured levels DD-RSH-CAM was 16% of the gap off on average, which passed our mark. It missed on 3d metals on a site, on interstitials, in Ge, on single acceptors, on interstitial hydrogen and on 3d metals. The tests of the method as it's run here weren't blind: the calculation, and our rules for which values count, were refined after results on those cases had been seen, though nothing was fitted to them. In earlier blind tests against measurement, all three passed our mark on hydrogen and missed it on single donors, and r²SCAN passed it on 3d metals and missed it on single acceptors. A level in the gap is never negative, so the tally of signs says nothing here."], "members": [{"member": "In4AsP3 (P-43m)", "note": "None was found in each method."}, {"member": "InP (F-43m)", "note": "None was found in each method."}, {"member": "BP (F-43m)", "note": "None was found in each method."}, {"member": "GaP (F-43m)", "note": "None is counted, though there may be one, in r²SCAN.", "HSE06": 2.15, "DD-RSH-CAM": 2.16}, {"member": "Ga3AlP4 (P-43m)", "note": "None was found in each method."}, {"member": "InAlP2 (P-4m2)", "note": "It is (0/−2) in r²SCAN.", "r²SCAN": 2.26, "HSE06": 2.23, "DD-RSH-CAM": 2.24}, {"member": "AlP (F-43m)", "note": "None was found in each method."}, {"member": "GaAl3P4 (P-43m)", "note": "None was found in each method."}, {"member": "InAl3P4 (P-43m)", "note": "None was found in each method."}], "agreement": {"margin": 0.05, "all methods": {"on_each_member's_sign": {"agree": 2, "disagree": 0}, "on_each_pair's_order": {"agree": 1, "disagree": 0}}, "DD-RSH-CAM against HSE06": {"on_each_member's_sign": {"agree": 2, "disagree": 0}, "on_each_pair's_order": {"agree": 1, "disagree": 0}, "mean_difference": 0.01, "mean_absolute_difference_as_percent_of_the_mean_size": 0.5, "mean_absolute_difference_in_changes_between_members_as_percent_of_their_mean_size": 0.0}}}, {"quantity": "formation energy from the elements at 0 K, with the Fermi level in mid-gap, in eV", "methods_and_checks": ["The guest comes from its element at 0 K, and any atom that it replaces returns to its own, so no compound limits their chemical potentials. The Fermi level is in the middle of HSE06's gap, and each method has its own lowest charge there. The elements have r²SCAN's structures and magnetic orders in each method, but for weak moments and moves worth under 0.05 eV, and any change that r²SCAN found in a larger supercell is added in each. Unless it's noted otherwise, the r²SCAN and rev-vdW-DF2 values are VASP's, shifted by our DFT code's difference from it on single points in r²SCAN. The HSE06 value comes from the same code and supercells as its levels, with no dispersion forces. The rev-vdW-DF2 value comes from single points in VASP on r²SCAN's structures and spins, at each charge within 0.5 eV of the lowest in r²SCAN. HSE06's and rev-vdW-DF2's formation energies haven't been checked against measurements."], "members": [{"member": "In4AsP3 (P-43m)", "r²SCAN+rVV10": 1.34, "HSE06": 1.73, "rev-vdW-DF2": 1.06}, {"member": "InP (F-43m)", "r²SCAN+rVV10": 1.3, "HSE06": 1.69, "rev-vdW-DF2": 1.04}, {"member": "BP (F-43m)", "r²SCAN": 1.42, "HSE06": 1.65, "rev-vdW-DF2": 1.04}, {"member": "GaP (F-43m)", "r²SCAN": 1.16, "HSE06": 1.3, "rev-vdW-DF2": 0.81}, {"member": "Ga3AlP4 (P-43m)", "r²SCAN": 0.82, "HSE06": 0.98, "rev-vdW-DF2": 0.48}, {"member": "InAlP2 (P-4m2)", "r²SCAN": 0.66, "HSE06": 0.95, "rev-vdW-DF2": 0.34}, {"member": "AlP (F-43m)", "r²SCAN": 0.02, "HSE06": 0.28, "rev-vdW-DF2": -0.28}, {"member": "GaAl3P4 (P-43m)", "r²SCAN": 0.24, "HSE06": 0.47, "rev-vdW-DF2": -0.08}, {"member": "InAl3P4 (P-43m)", "r²SCAN": 0.32, "HSE06": 0.59, "rev-vdW-DF2": 0.0}], "agreement": {"margin": 0.1, "all methods": {"on_each_member's_sign": {"agree": 6, "disagree": 1, "too_close_to_tell": 2}, "on_each_pair's_order": {"agree": 31, "disagree": 0, "too_close_to_tell": 5}}, "rev-vdW-DF2 against HSE06": {"on_each_member's_sign": {"agree": 6, "disagree": 1, "too_close_to_tell": 2}, "on_each_pair's_order": {"agree": 31, "disagree": 0, "too_close_to_tell": 5}, "mean_difference": -0.581, "mean_absolute_difference_as_percent_of_the_mean_size": 54.3, "mean_absolute_difference_in_changes_between_members_as_percent_of_their_mean_size": 11.2}, "r²SCAN against HSE06": {"on_each_member's_sign": {"agree": 6, "disagree": 0, "too_close_to_tell": 1}, "on_each_pair's_order": {"agree": 19, "disagree": 0, "too_close_to_tell": 2}, "mean_difference": -0.226, "mean_absolute_difference_as_percent_of_the_mean_size": 25.4, "mean_absolute_difference_in_changes_between_members_as_percent_of_their_mean_size": 11.4}, "r²SCAN+rVV10 against HSE06": {"on_each_member's_sign": {"agree": 2, "disagree": 0}, "on_each_pair's_order": {"agree": 0, "disagree": 0, "too_close_to_tell": 1}, "mean_difference": -0.39, "mean_absolute_difference_as_percent_of_the_mean_size": 22.8, "mean_absolute_difference_in_changes_between_members_as_percent_of_their_mean_size": null}}}]}